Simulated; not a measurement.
{"formula": "Tl2Pb3ZrSe6", "space_group": "C2/m", "property": "relaxed structure and formation energy", "method": {"name": "r²SCAN+rVV10", "program": "dft"}, "notes": ["A learned potential took the relaxation's first steps, and DFT finished it. No distortion of lower symmetry was looked for, except any that an order of spins or orbitals brings, so the crystal may be unstable against one.", "The values with spin–orbit coupling rest on a further run, with no atom moved. All the others leave it out. In our tests on four compounds of Pb, formation energies lay 0.12 eV per atom below measured enthalpies on average without the coupling, and 0.03 below with it.", "The hull is built from a list of measured and predicted phases of these elements, in the same method. Most of those were relaxed by a learned potential and then loosely by DFT, which in a few left the potential's cell as it was.", "In our tests the cohesive energies of 22 transition metals missed by 0.4 eV per atom on average, and a compound carries its elements' errors in proportion.", "Without spin–orbit coupling, which lowers free atoms of Tl, Pb, Bi and Po, the cohesive energy is too high.", "A label such as Pb1 counts that element's sites, in the structure's order.", "The formation energy is relative to hcp Tl, fcc Pb, ω-Zr (lower in r²SCAN+rVV10 than its usual form) and trigonal Se.", "Our list of phases has no other structure of this formula, so none was compared.", "Its two gaps alone don't show whether spin–orbit coupling has inverted the bands.", "Without spin–orbit coupling, the gap in r²SCAN+rVV10 of a compound of Pb, Bi or Po can be far wider than the real one, as it is in PbTe and Bi₂Te₃.", "With spin–orbit coupling a gap in r²SCAN+rVV10 is usually too narrow, unless the bands are inverted, so it needn't be nearer the real one than the gap without."], "structure": {"cell": {"a": 7.668, "b": 13.249, "c": 7.2, "beta": 110.54}, "sites": [["Tl", "4g", 0, 0.1706, 0], ["Pb", "2c", 0, 0, 0.5], ["Pb", "4h", 0, 0.3397, 0.5], ["Zr", "2b", 0, 0.5, 0], ["Se", "4i", 0.2858, 0, 0.2416], ["Se", "8j", 0.2245, 0.3557, 0.2346]], "relaxed_in": "r²SCAN+rVV10", "before_relaxation": {"source": "a calculated one from the Alexandria database", "space_group": "C2/m", "cell": {"a": 7.746, "b": 13.485, "c": 7.303, "beta": 110.55}, "sites": [["Tl", "4g", 0, 0.1727, 0], ["Pb", "2c", 0, 0, 0.5], ["Pb", "4h", 0, 0.3436, 0.5], ["Zr", "2b", 0, 0.5, 0], ["Se", "4i", 0.2844, 0, 0.2386], ["Se", "8j", 0.2237, 0.3573, 0.2345]]}}, "values": {"formation_energy_eV_per_atom": -0.824, "energy_above_hull_meV_per_atom": 42, "cohesive_energy_eV_per_atom": 3.84, "band_gap_eV": 0.84, "gap_is_direct": false, "least_direct_gap_eV": 1.21, "density_g_per_cm3": 7.74, "volume_Å3_per_atom": 28.54, "magnetic_order": "none", "formation_energy_with_spin_orbit_eV_per_atom": -0.752, "band_gap_with_spin_orbit_eV": 0.49, "least_direct_gap_with_spin_orbit_eV": 0.88, "dimensions_of_bonding": 3, "is_polar": false, "nearest_neighbours_Å": {"Zr–Se": 2.73, "Pb–Se": 2.92, "Tl–Se": 3.13}, "neighbours": {"Tl": "6 Se (2 at 3.13, 2 at 3.15 and 2 at 3.20 Å) [TlSe₆ octahedron, angles 76 to 98°]", "Pb1": "6 Se (4 at 2.99 and 2 at 3.34 Å)", "Pb2": "6 Se (2 at 2.92, 2 at 2.99 and 2 at 3.46 Å)", "Zr": "6 Se (4 at 2.73 and 2 at 2.78 Å) [ZrSe₆ octahedron]", "Se1": "1 Zr at 2.78 Å, 3 Pb (2 at 2.92 and 1 at 3.34 Å) and 2 Tl at 3.20 Å", "Se2": "1 Zr at 2.73 Å, 3 Pb (2 at 2.99 and 1 at 3.46 Å) and 2 Tl at 3.13 and 3.15 Å"}, "lowest_mixture_of_other_formulas": [{"formula": "Tl2PbZrSe4", "space_group": "C2/c", "share_of_atoms": 0.667, "formation_energy_eV_per_atom": -0.965, "structure_is_from": "the Materials Project"}, {"formula": "PbSe", "space_group": "Fm-3m", "share_of_atoms": 0.333, "formation_energy_eV_per_atom": -0.669, "structure_is_from": "the Materials Project"}], "energy_above_that_mixture_meV_per_atom": 42}, "notes_on_the_results": {"notes": ["Through its 6 Se, Tl shares edges with 3 Tl, 6 Pb and 3 Zr, and corners with 6 Pb. Through its 6 Se, each Pb shares edges with 4 Tl, 6 Pb and 2 Zr, and corners with 4 Tl and 2 Zr. Through its 6 Se, Zr shares edges with 6 Tl and 6 Pb, and corners with 6 Pb.", "No moments survive from a start with parallel spins.", "The band gap is indirect, from the zone-boundary point k = (0, 1, 0) to Γ. The least direct gap lies at Γ. Here k is in the reciprocal axes of the conventional cell."], "on_the_method": {"known_error": "On compounds with a large volume per atom in our tests, it missed measured formation enthalpies by 0.06 eV per atom and volumes by 1.7% on average. Its competing phases and elements may have used any of our builds. Put on one zero, their energies agreed within 0.13 meV per atom in nine of ten, but about one magnetic run in fifty ended in another state."}}, "run_times": {"relaxation_and_ground_state": ["The learned potential PET-MAD, first guess at the structure, which DFT may not use (12 atoms): 12 s on 4 vCPUs (Intel Xeon).", "r²SCAN+rVV10 single point, 2 runs (12 atoms): 14 s (36 k-points) and 22 s (30 k-points, spin-polarised) on 4 vCPUs (Intel Xeon).", "r²SCAN+rVV10 relaxation, 2 runs (12 atoms): 14 s (30 k-points, 7 steps) and 14 s (5×5×5 k-mesh, 5 steps) on 16 vCPUs (Intel Xeon).", "r²SCAN+rVV10 single point with band energies, 2 runs (12 atoms, 80 k-points): 8 s (bands at 10 k-points) and 13 s (bands at 128 k-points) on 16 vCPUs (Intel Xeon).", "r²SCAN+rVV10+SOC single point with band energies, 2 runs (12 atoms, 36 k-points): 21 s (bands at 10 k-points) and 25 s (with a search for the band edges over many further k-points) on 16 vCPUs (Intel Xeon).", "Together these used 29 vCPU-minutes."]}}